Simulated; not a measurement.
{"formula": "NpAsP", "space_group": "P4/nmm", "property": "orbital make-up of the electronic states", "method": {"name": "r²SCAN, with Löwdin's projections of the states", "program": "our DFT code", "known_error": "In our tests on 61 crystals, our DFT code and VASP agreed within 0.05 eV on a centre and 1 point on a share nine times in ten, but another choice of orbitals often changes a share by 10 to 60% of itself, and typically moves a centre by 0.1 eV, or by 0.3 for an early metal's d and 0.7 for a metal's p."}, "notes": ["Our DFT code projects the states on free atoms' orbitals, made orthogonal by Löwdin's method, and our own script averages over energy, so counts and shares are approximate.", "A shell's centre is the mean energy of the middle 80% of its filled states, over all its element's atoms, and its marks are the means around their 10% and 90% points. Its count includes its share of the bonds, so a formally empty shell has one too.", "Energies are from the Fermi level, and states are counted down to −12 eV, or −17 for Np 6d, As 4s, As 4p and P 3p. A shell may have gaps between its marks, so its centre is a mean and needn't be a level. Weight in a distant band can pull a mark far out, and the centre too.", "In reality the 5f states of Np are much changed by spin–orbit coupling and by correlation, which are left out, so their figures are only a rough guide.", "Densities of states are of both spins, and are converged to about 5%, except beside narrow peaks and in dips. Those at the Fermi level are averaged over about 0.1 eV, so beside a steep edge they take in its tail.", "The rest of the states lies in shells that aren't named, such as most elements' outer s, or in no orbital, as between the atoms. Most metals' empty p shells aren't projected on, so their neighbours' counts and shares take in part of that weight.", "The d shell of Np is wide enough to take in part of the neighbours' states, so its weight in the filled states and at the Fermi level can be too high.", "The remaining notes are on the crystal's structure and ground state.", "A partly filled 5f shell has several states in r²SCAN, and a calculation can end in one that is up to 0.1 eV per atom above the lowest, with another gap and another ranking of the magnetic orders. In our tests, r²SCAN's volumes for metals with moments on uranium, plutonium or americium ran from 6% too small to 15% too large.", "The ground state's moments on neptunium are the spins alone, without the orbital moments that spin–orbit coupling brings. The real moments on neptunium, and their order, may be quite different, and in many such metals they vanish.", "DFT can miss strong correlation in the 5f bands of neptunium, so the real states at the Fermi level may be quite different.", "r²SCAN can give a metal moments that are too large, or that the real one lacks, and can choose the wrong order."], "caution": "The crystal's structure or ground state is in some doubt; see the notes after the results.", "structure": {"origin_choice": 2, "cell": {"a": 3.906, "c": 8.134}, "sites": [["Np", "2c", 0.25, 0.25, 0.2947], ["As", "2a", 0.75, 0.25, 0], ["P", "2c", 0.25, 0.25, 0.6385]], "relaxed_in": "r²SCAN", "starting_structure": "a guess, made by putting other elements into another crystal's structure, and relaxing or resizing it with learned potentials"}, "values": {"filled_shells": {"Np 6d": {"electrons_per_atom": 2.6, "centre_eV": null, "lower_mark_eV": null, "upper_mark_eV": -1.2}, "Np 5f": {"electrons_per_atom": 4.0, "centre_eV": -1.01, "lower_mark_eV": -2.1, "upper_mark_eV": -0.4}, "As 4s": {"electrons_per_atom": 1.6, "centre_eV": -10.61, "lower_mark_eV": -12.9, "upper_mark_eV": -5.3}, "As 4p": {"electrons_per_atom": 3.2, "centre_eV": null, "lower_mark_eV": null, "upper_mark_eV": -0.9}, "P 3p": {"electrons_per_atom": 3.4, "centre_eV": -2.13, "lower_mark_eV": -3.9, "upper_mark_eV": -0.6}}, "states_at_the_fermi_level_per_eV_per_atom": 0.49, "mean_states_per_eV_per_atom_in_ranges_from_the_fermi_level": {"−1.5 to 0 eV": 1.2, "−0.3 to 0 eV": 0.63, "0 to 0.3 eV": 0.4, "0 to 1.5 eV": 1.03}, "shares_at_the_fermi_level_percent": {"Np 5f": 53, "As 4p": 21, "P 3p": 14, "Np 6d": 8, "As 4s": 2, "the rest": 2}, "states_at_the_fermi_level_per_eV_per_atom_of_its_element": {"Np 6d": 0.12, "Np 5f": 0.77, "As 4s": 0.034, "As 4p": 0.3, "P 3p": 0.21}}, "ground_state": {"method": "r²SCAN", "program": "our DFT code", "energy_above_hull_meV_per_atom": 43, "magnetic_order": "antiferromagnetic", "kind_of_order_is_decided_in_this_method": false}, "notes_on_the_results": {"notes": ["Part of Np 6d lies far down, among the s bands, which pull its lower mark down to −9.9 eV, and can pull its centre too, which comes out at −3.71 eV, so neither is given as a value.", "Part of As 4p lies far down, among the s bands, which pull its lower mark down to −7.2 eV, and can pull its centre too, which comes out at −3.07 eV, so neither is given as a value.", "Within 1.5 eV of the Fermi level the density of states, per eV and atom and averaged over about 0.1 eV, is highest (2.01) at −0.85 eV. It stays above half of that from −2.63 to −0.53 eV, which reaches beyond those 1.5 eV. Within 1.5 eV of the Fermi level it is lowest (0.37) at +0.20 eV.", "The remaining notes are on the crystal's structure and ground state.", "The magnetic order is undecided, since the lowest states are too close to rank with confidence.", "Spin–orbit coupling takes the ground state's density of states at the Fermi level from 0.49 to 0.66 per eV per atom. So large a change may come from a sharp peak, and is then unreliable."]}, "run_times": {"this_property": ["Our DFT code, r²SCAN single point with density of states (12 atoms, 243 k-points, 1,156-point k-mesh for the density of states, spin-polarised): 42 s on 16 vCPUs (Intel Xeon)."]}}